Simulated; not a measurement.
{"formula": "AgNTe2", "space_group": "Cmmm", "property": "surface energy and work function", "of": {"face": "(1 1 0)", "termination": "half a plane of Te, with Ag at 1.19 Å beneath it as cut", "pattern": "1 of 2 that end so"}, "method": {"name": "r²SCAN+rVV10 on a slab", "program": "dft", "known_error": "In our r²SCAN tests, work functions were 0.2 eV too low on average and up to 0.7 (37 faces of 16 crystals), and five elements' mean surface energies within 21% of measurement; compounds' are untested."}, "notes": ["The surface stress is rough: in our test on one face of a metal, it went from 0.8 to 1.9 N/m with the mesh and the thickness.", "Layers, chains or molecules can stay where the learned potential left them, with forces under the limit, so the outer atoms' moves are unsure.", "The cut leaves half of one plane on each side, and a face that ends in a whole plane can have very different values.", "The cut breaks 3.9 Ag–Te (2.78 Å), 3.9 Te–Te (3.01 Å) and 2.0 Ag–Ag (3.00 Å) bonds per nm², for the two new faces together.", "The slab is bare and stoichiometric. A learned potential (PET-OMat) chose its cut and starting positions, from which r²SCAN+rVV10 relaxed it, with its middle held. A reconstruction may have been missed, and no other thickness was tried.", "The values leave out spin–orbit coupling."], "caution": "Some of these results are doubtful; see the notes after them.", "structure": {"cell": {"a": 6.016, "b": 7.863, "c": 10.282}, "sites": [["Ag", "4g", 0.2495, 0, 0], ["N", "4h", 0.409, 0, 0.5], ["Te", "8m", 0.25, 0.25, 0.1917]], "relaxed_in": "r²SCAN+rVV10", "starting_structure": "a calculated one from the Alexandria database", "slab": {"atoms": 48, "thickness_A": 14.3, "surface_cell": {"a": 9.9, "b": 10.28, "gamma": 90.0}}}, "values": {"surface_energy_J_per_m2": 0.27, "work_function_eV": 4.42, "tensile_surface_stress_averaged_over_directions_N_per_m": -0.4, "outer_atoms_move_out_from_slab_middle_A": {"Te": 0.42}}, "ground_state": {"method": "r²SCAN+rVV10", "program": "dft", "energy_above_hull_meV_per_atom": 105, "magnetic_order": "none"}, "notes_on_the_results": {"notes": ["Relaxing forms new Ag–Ag bonds of 2.76 Å in place of severed ones.", "It moves Ag atoms by up to 1.7 Å, so the values are of a face that has rearranged, and may no longer end as it was cut.", "Another cut of this face gives 0.35 J/m².", "The remaining notes are on the crystal's structure and ground state.", "The crystal's relaxation began in space group P-1 with 8 atoms in the primitive cell, and ended within 0.03 Å of the higher symmetry of space group Cmmm."]}, "run_times": {"this_property": ["The learned potential PET-OMat, first guess at the structure, which DFT may not use (8 atoms): 19 s on 4 vCPUs (Intel Xeon).", "The learned potential PET-OMat, screening and relaxations of candidate slabs, 3 runs (at most 112 atoms): from 1.7 min (1 face) to 6.8 min (13 faces) on 16 vCPUs, summing to 11 min.", "r²SCAN+rVV10 relaxation in a fixed cell, 4 runs (cell with vacuum): from 1.8 min (16 atoms, 64 k-points, 6 steps) to 4.6 min (40 atoms, 20 k-points, 12 steps) on 16 vCPUs (Intel Xeon), summing to 14 min.", "r²SCAN+rVV10 single point, 8 runs: from 27 s (8 atoms, 875 k-points) to 3.5 min (48 atoms, 36 k-points, cell with vacuum) on 16 vCPUs (Intel Xeon), summing to 11 min.", "r²SCAN+rVV10 single point with band energies (24 atoms, 66 k-points, bands at 22 k-points, cell with vacuum): 89 s on 16 vCPUs (Intel Xeon).", "Together these used 9.9 vCPU-hours.", "These runs were for 4 cuts of its faces together."]}}